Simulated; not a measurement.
{"series": "Exchange of hydroxide, oxide or water for L, with a charge of 0, to give Ru(IV) with 2 × L, at a net charge of 0", "what_changes": "the ligand L", "about": "These values are gathered from the members' own records, and the series may have further members that aren't given here. A pair of members is compared in the methods that have both. The methods disagree on it if two put it in opposite orders, each by more than any stated margin, and it's otherwise too close to tell if one is within that margin. Signs are counted likewise. A percentage is null where the mean size is within the margin. Agreement between methods doesn't show that they're right.", "quantities": [{"quantity": "log₁₀ K of exchange, with 12 outer waters", "methods_and_checks": ["Single points in def2-TZVPD and SMD water, with any CCSD(T) in a local approximation (DLPNO) and near its basis limit, on B3LYP-D4's structures and vibrations of the lowest forms that a learned potential proposed, at 25 °C. Any CCSD(T) has ωB97M-V's outer waters. All methods share their arrangements, which scatter by about 6 kJ/mol a solute, so small differences between members may be chance. We found too few measured constants of this sort to check it. As a rough guide, this is the check of our binding constants. Against 553 binding constants that were measured, or follow from measured constants, ωB97M-V's values with 12 outer waters were 2.5 powers of ten off on average (50% of their mean size), with a mean error of +1.8."], "members": [{"member": "fluoride, as HF", "note": "[RuF(OH)₃(H₂O)₂] + HF ⇌ [RuF₂(OH)₂(H₂O)₂] + H₂O.", "ωB97M-V": 1.0, "PBE0-D3(BJ)": 0.8, "r²SCAN-D4": 0.2}, {"member": "peroxide, as H₂O₂", "note": "[Ru(HO₂)(OH)₃(H₂O)₂] + H₂O₂ ⇌ [Ru(HO₂)₂(OH)₂(H₂O)₂] + H₂O.", "ωB97M-V": 5.8, "PBE0-D3(BJ)": 6.6, "r²SCAN-D4": 7.9}], "agreement": {"margin": 0.5, "all methods": {"on_each_member's_sign": {"agree": 1, "disagree": 0, "too_close_to_tell": 1}, "on_each_pair's_order": {"agree": 1, "disagree": 0}}, "PBE0-D3(BJ) against ωB97M-V": {"on_each_member's_sign": {"agree": 2, "disagree": 0}, "on_each_pair's_order": {"agree": 1, "disagree": 0}, "mean_difference": 0.3, "mean_absolute_difference_as_percent_of_the_mean_size": 14.7, "mean_absolute_difference_in_changes_between_members_as_percent_of_their_mean_size": 20.8}, "r²SCAN-D4 against ωB97M-V": {"on_each_member's_sign": {"agree": 1, "disagree": 0, "too_close_to_tell": 1}, "on_each_pair's_order": {"agree": 1, "disagree": 0}, "mean_difference": 0.65, "mean_absolute_difference_as_percent_of_the_mean_size": 42.6, "mean_absolute_difference_in_changes_between_members_as_percent_of_their_mean_size": 60.4}}}, {"quantity": "log₁₀ K of exchange, with no outer waters", "methods_and_checks": ["Single points in def2-TZVPD and SMD water, with any CCSD(T) in a local approximation (DLPNO) and near its basis limit, on B3LYP-D4's structures and vibrations of the lowest forms that a learned potential proposed, at 25 °C. Each species' form was chosen by ωB97M-V, allowing for outer waters, and so needn't be its lowest without them, or in another method. We found too few measured constants of this sort to check it. As a rough guide, this is the check of our binding constants. Against 553 binding constants that were measured, or follow from measured constants, ωB97M-V's values with no outer waters were 9.3 powers of ten off on average (185% of their mean size), with a mean error of +9.3."], "members": [{"member": "fluoride, as HF", "note": "[RuF(OH)₃(H₂O)₂] + HF ⇌ [RuF₂(OH)₂(H₂O)₂] + H₂O.", "ωB97M-V": 4.3, "PBE0-D3(BJ)": 4.0, "r²SCAN-D4": 4.7, "LC-ωPBE-D3(BJ)": 4.8}, {"member": "peroxide, as H₂O₂", "note": "[Ru(HO₂)(OH)₃(H₂O)₂] + H₂O₂ ⇌ [Ru(HO₂)₂(OH)₂(H₂O)₂] + H₂O.", "ωB97M-V": 2.9, "PBE0-D3(BJ)": 3.6, "r²SCAN-D4": 5.5, "LC-ωPBE-D3(BJ)": 2.6}], "agreement": {"margin": 0.5, "all methods": {"on_each_member's_sign": {"agree": 2, "disagree": 0}, "on_each_pair's_order": {"agree": 0, "disagree": 1}}, "PBE0-D3(BJ) against ωB97M-V": {"on_each_member's_sign": {"agree": 2, "disagree": 0}, "on_each_pair's_order": {"agree": 0, "disagree": 0, "too_close_to_tell": 1}, "mean_difference": 0.2, "mean_absolute_difference_as_percent_of_the_mean_size": 13.9, "mean_absolute_difference_in_changes_between_members_as_percent_of_their_mean_size": 71.4}, "r²SCAN-D4 against ωB97M-V": {"on_each_member's_sign": {"agree": 2, "disagree": 0}, "on_each_pair's_order": {"agree": 0, "disagree": 1}, "mean_difference": 1.5, "mean_absolute_difference_as_percent_of_the_mean_size": 41.7, "mean_absolute_difference_in_changes_between_members_as_percent_of_their_mean_size": 157.1}, "LC-ωPBE-D3(BJ) against ωB97M-V": {"on_each_member's_sign": {"agree": 2, "disagree": 0}, "on_each_pair's_order": {"agree": 1, "disagree": 0}, "mean_difference": 0.1, "mean_absolute_difference_as_percent_of_the_mean_size": 11.1, "mean_absolute_difference_in_changes_between_members_as_percent_of_their_mean_size": 57.1}}}, {"quantity": "the product's shortest bond from the centre to that ligand, in Å", "methods_and_checks": ["B3LYP-D4 in C-PCM water, with no outer waters. Each species' form was chosen by ωB97M-V, allowing for outer waters, and so needn't be its lowest without them, or in another method."], "members": [{"member": "fluoride, as HF", "note": "In [RuF₂(OH)₂(H₂O)₂].", "B3LYP-D4": 1.915}, {"member": "peroxide, as H₂O₂", "note": "In [Ru(HO₂)₂(OH)₂(H₂O)₂].", "B3LYP-D4": 1.925}]}]}